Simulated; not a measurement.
{"formula": "Sr2MnTeO6", "space_group": "P2_1/c", "property": "orbital make-up of the electronic states", "method": {"name": "r²SCAN+U (U = 1.7 eV on Mn), with Löwdin's projections of the states", "program": "our DFT code", "known_error": "In our tests on eleven compounds of Cr to Ni, VASP's U, which acts on other orbitals than our DFT code's, gave the d states 1 to 9 points more of the valence edge, in one made the lowest empty state another band's, and moved the d states' centre up by up to 0.4 eV and the anion's p down by up to 0.6 in the five where those were compared, while another choice of orbitals often changes a share by 10 to 60% of itself."}, "notes": ["Our DFT code projects the states on free atoms' orbitals, made orthogonal by Löwdin's method, and our own script averages over energy, so counts and shares are approximate.", "A shell's centre is the mean energy of the middle 80% of its filled states, over all its element's atoms, and its marks are the means around their 10% and 90% points. Its count includes its share of the bonds, so a formally empty shell has one too.", "What a shell has below the lowest energy that is counted, as in the 2s bands of N, O and F, is left out, so its count can be short.", "Energies are from the valence-band top, and states are counted down to −12 eV, or −17 for Te 5s. A shell may have gaps between its marks, so its centre is a mean and needn't be a level. Weight in a distant band can pull a mark far out, and the centre too.", "The U lowers the filled states of the shell that it acts on and raises the empty ones, so these figures depend on its size.", "The shares of the highest filled and the lowest empty state are means over any states that are degenerate with them. Those within 0.3 eV can differ, since a flatter band nearby can outweigh that state.", "The empty d shell of Sr is projected on for the shares, and not for the counts.", "The d shell of Sr is wide enough to take in part of the neighbours' states, so its weight in the filled states can be too high.", "These states are calculated without spin–orbit coupling, which would split Te 5p.", "The remaining notes are on the crystal's structure and ground state.", "In our tests on oxides of divalent Mn or Ni, the gap in r²SCAN with a U was mostly too narrow, by up to 1.8 eV.", "r²SCAN+U can choose the wrong magnetic order, or give one to a crystal that really has none."], "caution": "Some of these results are doubtful; see the notes after them.", "values": {"filled_shells": {"Mn 3d": {"electrons_per_atom": 5.2, "centre_eV": -2.6, "lower_mark_eV": -5.1, "upper_mark_eV": -0.6}, "Te 5s": {"electrons_per_atom": 0.7, "centre_eV": -10.58, "lower_mark_eV": -11.1, "upper_mark_eV": -8.3}, "Te 5p": {"electrons_per_atom": 1.2, "centre_eV": -6.71, "lower_mark_eV": -7.2, "upper_mark_eV": -4.9}, "O 2p": {"electrons_per_atom": 5.2, "centre_eV": -3.53, "lower_mark_eV": -6.6, "upper_mark_eV": -1.8}}, "shares_within_0.3_eV_of_the_valence_band_top_percent": {"Mn 3d": 54, "O 2p": 41, "Te 5p": 1, "the rest": 4}, "shares_within_0.3_eV_of_the_conduction_band_bottom_percent": {"O 2p": 32, "Te 5s": 25, "the rest": 42}, "shares_of_the_highest_filled_state_percent": {"Mn 3d": 52, "O 2p": 44, "the rest": 3}, "shares_of_the_lowest_empty_state_percent": {"O 2p": 29, "Te 5s": 24, "the rest": 47}}, "structure": {"cell": {"a": 5.704, "b": 5.691, "c": 9.842, "beta": 125.31}, "sites": [["Sr", "4e", 0.2541, 0.0224, 0.75], ["Mn", "2a", 0, 0, 0], ["Te", "2d", 0.5, 0, 0.5], ["O", "4e", 0.2035, 0.0099, 0.2633], ["O", "4e", 0.2678, 0.71, 0.0309], ["O", "4e", 0.3247, 0.2347, 0.0319]], "relaxed_in": "r²SCAN+U (U = 1.7 eV on Mn)", "starting_structure": "a calculated one from the Materials Project"}, "ground_state": {"method": "r²SCAN+U", "program": "our DFT code", "energy_above_hull_meV_per_atom": 0, "magnetic_order": "antiferromagnetic"}, "notes_on_the_results": {"notes": ["The rest of the states lies in shells that aren't named, such as most elements' outer s, or in no orbital, as between the atoms. At the conduction-band bottom it is so large that the named shells are a poor description. Most metals' empty p shells aren't projected on, so their neighbours' counts and shares take in part of that weight."]}, "run_times": {"this_property": ["Our DFT code, r²SCAN+U single point with density of states, 2 runs (20 atoms, 75 k-points, 700-point k-mesh for the density of states, spin-polarised): 2.1 to 2.2 min each on 16 vCPUs (AMD EPYC).", "Of these, the runs added for the analysis of the shells (methods run: r²SCAN+U) used 35 vCPU-minutes.", "Of these, the runs added for the analysis of the band edges (methods run: r²SCAN+U) used 34 vCPU-minutes.", "A calculation may also rest on runs that weren't added for it."]}}